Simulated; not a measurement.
{"material": "amorphous SiO₂/largely crystalline HfO₂ with an oxide layer of 75% Po and 25% Ta", "family": "dipole layers between amorphous silica and largely crystalline hafnia", "design": {"dopant": "Po", "codopant": "Ta", "share": 25}, "added_cations_1e14_per_cm2": {"Po": 5.44, "Ta": 1.81}, "method": "Learned potentials made this structure. NEP89 quenched the two films, and PET-MAD relaxed them, and then, with every mass set to 25 u, melted the middle of the stack at 5000 K, held it at 3200 K for 4.5 ps, cooled it to 1400 K in 9 ps and then to 100 K, and relaxed it. r²SCAN at 500 eV (PAW, Γ point, dipole correction) then relaxed it for up to 12 steps, towards 0.12 eV/Å. Atoms tagged 0 stayed where the potentials put them, and those tagged 2 moved as one body. The undoped stacks' and crystalline oxides' values were calculated beforehand in the DFT code, with the same PAW files. A threshold shift is the vacuum step of a blank, which is the same stack with a layer of HfO₂, less this stack's.", "check_against_measurements": "This method missed its check: for six elements, differences between mean shifts were 0.32 V off, where 0.25 was allowed and predicting no change gives 0.44. That supports a large change's direction, and not its size. The other quantities are unchecked. No measured shift was compared for Po.", "limits": "There is no silicon channel, gate metal or fixed charge, and the layer was put at the interface by hand. The potentials have no explicit long-range electrostatics. PET-MAD's energies favour large dipoles more than r²SCAN's do, so it probably exaggerates differences between layers. The slab's free faces can set its gap. The melt's height is fixed by an assumed volume for each oxide, which the added thickness mostly repeats.", "note": "This is one small glass. Its step scatters from glass to glass by 0.6 to 1.2 V, depending on the layer, so only the mean of many is a prediction. A state's shares are as the DFT code divides it among the atoms, and another division would give other shares.", "zero_of_the_shifts": "The blank only adds HfO₂ to HfO₂, which should shift nothing, yet its vacuum step lies 0.26 ± 0.05 V from that of the stack with no layer, for an unknown cause. So the zero of these shifts is unsure by about that much, and those from the blank were mostly more negative than the measured ones.", "threshold_shift_of_all_cells_V": {"mean": -0.857, "standard_error": 0.063, "cells": 126, "mean_from_the_stack_with_no_layer": -0.587}, "r2SCAN": {"vacuum_step_hafnia_less_silica_eV": 0.217, "slab_gap_eV": 2.515, "highest_filled_state_shares": {"O": 0.96, "Si": 0.0, "Hf": 0.04, "Po": 0.0, "Ta": 0.0}, "lowest_empty_state_shares": {"O": 0.48, "Si": 0.02, "Hf": 0.03, "Po": 0.46, "Ta": 0.01}, "threshold_shift_V": -0.951, "largest_force_left_eV_per_angstrom": 0.104, "dopants": {"Po": {"effective_coordination_number": 3.87, "oxygen_bond_angstrom": 2.102, "share_of_its_oxygens_on_Si": 0.33, "share_of_its_oxygens_on_Hf": 0.52}, "Ta": {"effective_coordination_number": 6.0, "oxygen_bond_angstrom": 2.007, "share_of_its_oxygens_on_Si": 0.0, "share_of_its_oxygens_on_Hf": 0.85}}, "Si_O_Si_bridges": 43, "oxygens_on_one_Si": 10, "O_O_bonds": 0}, "structure_from_the_learned_potentials": {"cell_angstrom": [10.5, 10.5, 30.0], "elements": "O O Si O O O O O O O Si O O O Si Si O O Si Si O O Si Si O O Si O Si Si O Si Si Si Si Si O Si Si O Si O Si O O O O O Si O O O O O O Si O O O O O O O Si O O Si O O O O O O Hf Hf Hf O O O Hf O O O O O Hf O O O Hf Hf Hf O O O Hf O O O O O Hf O O O O O O O Hf O O O O Hf O Hf O O Hf Hf O O O Hf O O O O O Hf O Hf Hf Hf Hf O Hf O O O Hf O Hf Po O O O O Po O Po O O O O O Po O O O O Po O Ta O O Po Ta", "tags": "1010001011010010111101101000001110001111111110101111000010000010000101112211222121112211111212222121121221212212111112122111222222211112111222211111111111111111111111111", "positions_angstrom": [[8.535, 8.704, 10.235], [10.096, 2.97, 6.271], [0.95, 10.164, 11.444], [10.276, 7.886, 8.394], [8.275, 9.634, 7.751], [0.673, 5.413, 7.513], [8.353, 5.24, 10.399], [6.567, 9.819, 5.606], [1.476, 6.133, 9.857], [0.344, 1.15, 11.752], [7.968, 6.648, 6.62], [4.55, 4.405, 13.769], [10.433, 0.871, 7.816], [6.603, 4.826, 8.612], [5.951, 5.026, 13.128], [10.237, 1.318, 6.261], [3.882, 1.277, 11.164], [8.701, 2.596, 10.926], [5.114, 10.352, 15.032], [2.572, 5.488, 10.883], [8.426, 7.992, 5.764], [3.936, 0.052, 16.179], [3.971, 10.383, 12.095], [3.906, 7.888, 8.17], [2.399, 9.916, 12.125], [9.047, 0.356, 5.637], [1.273, 0.52, 8.647], [5.052, 3.951, 6.79], [8.095, 9.594, 6.138], [8.754, 8.41, 8.703], [6.168, 0.866, 15.736], [4.843, 7.721, 10.855], [3.291, 2.382, 10.039], [2.573, 0.771, 6.107], [4.541, 2.48, 7.241], [5.128, 10.182, 6.271], [5.714, 8.901, 14.75], [9.26, 1.556, 12.029], [8.772, 9.179, 11.75], [7.912, 8.378, 12.78], [6.755, 5.423, 10.201], [3.814, 6.496, 11.129], [0.46, 4.879, 12.715], [3.034, 3.912, 10.589], [1.96, 5.469, 12.387], [2.347, 10.496, 7.542], [6.078, 6.19, 16.113], [4.578, 6.407, 8.021], [9.32, 3.947, 10.267], [0.063, 4.239, 11.265], [6.114, 4.626, 11.523], [8.369, 0.24, 11.8], [7.896, 7.128, 8.189], [5.435, 1.147, 6.953], [3.135, 2.264, 6.445], [9.962, 4.317, 7.233], [4.889, 9.062, 11.831], [4.354, 2.448, 8.848], [2.32, 7.533, 7.931], [6.473, 6.124, 6.263], [8.878, 5.3, 6.51], [1.109, 0.936, 5.426], [4.173, 8.518, 9.604], [0.96, 6.769, 8.407], [9.624, 3.639, 8.68], [4.681, 8.892, 7.156], [5.628, 5.337, 7.414], [1.894, 1.828, 9.419], [3.78, 10.468, 5.347], [10.402, 9.08, 12.045], [9.078, 2.032, 13.564], [1.02, 9.955, 9.834], [5.725, 5.671, 22.642], [6.98, 2.169, 24.224], [9.229, 5.807, 19.631], [5.656, 1.979, 20.466], [8.448, 5.673, 22.829], [5.726, 2.17, 22.642], [5.688, 0.42, 24.598], [2.943, 8.836, 17.175], [5.686, 7.426, 24.598], [9.457, 0.439, 21.023], [3.023, 9.612, 19.226], [4.312, 0.448, 20.998], [0.433, 3.922, 24.59], [9.564, 7.421, 23.117], [3.285, 2.888, 15.515], [9.212, 7.404, 20.888], [2.499, 5.032, 20.071], [7.721, 0.986, 17.305], [7.599, 4.569, 16.18], [6.982, 9.168, 24.224], [6.732, 10.393, 20.461], [3.2, 2.172, 22.838], [5.728, 9.166, 22.64], [9.562, 3.921, 23.116], [0.434, 0.421, 24.591], [4.328, 7.523, 20.979], [8.45, 9.17, 22.83], [1.279, 9.878, 17.108], [10.117, 6.061, 13.326], [4.312, 7.424, 23.128], [0.148, 4.722, 18.582], [8.129, 7.419, 24.647], [2.874, 3.921, 24.65], [4.977, 5.881, 18.546], [5.686, 3.924, 24.599], [2.103, 4.453, 17.167], [8.127, 3.921, 24.642], [1.725, 9.17, 24.223], [9.596, 4.173, 20.875], [0.432, 7.421, 24.591], [4.715, 3.734, 20.946], [0.956, 1.854, 19.649], [4.312, 5.598, 20.342], [8.04, 2.639, 16.021], [9.297, 2.309, 20.21], [0.476, 5.665, 22.634], [0.141, 9.292, 19.446], [1.726, 5.669, 24.222], [6.981, 5.671, 24.223], [3.5, 2.437, 18.553], [7.4, 2.713, 20.385], [1.336, 1.06, 14.475], [9.563, 0.422, 23.118], [3.198, 9.174, 22.838], [2.874, 0.422, 24.653], [3.198, 5.673, 22.836], [0.473, 2.169, 22.636], [8.129, 0.42, 24.645], [4.314, 0.422, 23.129], [10.475, 7.689, 15.787], [10.054, 9.034, 17.378], [8.439, 9.269, 20.326], [5.065, 9.21, 20.141], [4.314, 3.924, 23.126], [4.966, 8.562, 18.081], [4.575, 1.886, 17.027], [7.675, 5.566, 18.317], [0.475, 9.166, 22.636], [8.446, 2.17, 22.829], [1.727, 2.171, 24.222], [2.872, 7.421, 24.651], [1.892, 3.581, 18.973], [10.057, 2.034, 15.345], [9.978, 7.092, 18.182], [0.81, 3.6, 13.724], [5.808, 6.659, 13.218], [5.988, 1.426, 18.374], [1.517, 10.415, 20.401], [7.184, 4.693, 14.156], [2.549, 2.434, 13.662], [4.433, 0.43, 13.588], [9.002, 2.099, 18.301], [6.867, 7.918, 19.688], [9.29, 0.223, 16.037], [6.216, 6.969, 10.392], [7.189, 7.511, 14.536], [1.655, 5.784, 15.184], [5.497, 3.677, 16.577], [8.45, 9.914, 18.396], [2.036, 7.115, 17.583], [1.264, 7.521, 14.198], [9.493, 5.099, 16.152], [6.414, 7.178, 17.958], [2.907, 8.239, 15.23], [7.613, 8.095, 16.826], [4.009, 4.982, 15.83], [0.643, 5.892, 16.992]]}, "structure_after_r2SCAN": {"cell_angstrom": [10.5, 10.5, 30.0], "elements": "O O Si O O O O O O O Si O O O Si Si O O Si Si O O Si Si O O Si O Si Si O Si Si Si Si Si O Si Si O Si O Si O O O O O Si O O O O O O Si O O O O O O O Si O O Si O O O O O O Hf Hf Hf O O O Hf O O O O O Hf O O O Hf Hf Hf O O O Hf O O O O O Hf O O O O O O O Hf O O O O Hf O Hf O O Hf Hf O O O Hf O O O O O Hf O Hf Hf Hf Hf O Hf O O O Hf O Hf Po O O O O Po O Po O O O O O Po O O O O Po O Ta O O Po Ta", "tags": "1010001011010010111101101000001110001111111110101111000010000010000101112211222121112211111212222121121221212212111112122111222222211112111222211111111111111111111111111", "positions_angstrom": [[8.458, 8.65, 10.229], [10.096, 2.97, 6.271], [0.767, 10.223, 11.404], [10.276, 7.886, 8.394], [8.275, 9.634, 7.751], [0.673, 5.413, 7.513], [8.296, 5.262, 10.405], [6.567, 9.819, 5.606], [1.386, 6.132, 9.864], [0.131, 1.204, 11.691], [7.968, 6.648, 6.62], [4.281, 4.525, 13.639], [10.433, 0.871, 7.816], [6.603, 4.826, 8.612], [5.648, 5.137, 12.965], [10.237, 1.318, 6.261], [3.807, 1.281, 11.108], [8.501, 2.628, 10.834], [4.727, 10.353, 14.949], [2.471, 5.458, 10.878], [8.426, 7.992, 5.764], [3.502, 0.064, 16.04], [3.807, 10.406, 12.033], [3.906, 7.888, 8.17], [2.21, 10.02, 12.098], [9.047, 0.356, 5.637], [1.273, 0.52, 8.647], [5.052, 3.951, 6.79], [8.095, 9.594, 6.138], [8.754, 8.41, 8.703], [5.766, 0.883, 15.621], [4.785, 7.671, 10.94], [3.259, 2.397, 10.009], [2.573, 0.771, 6.107], [4.541, 2.48, 7.241], [5.128, 10.182, 6.271], [5.333, 8.912, 14.671], [9.018, 1.583, 11.946], [8.606, 9.203, 11.725], [7.8, 8.468, 12.843], [6.702, 5.445, 10.176], [3.71, 6.453, 11.077], [0.289, 4.876, 12.64], [2.958, 3.904, 10.564], [1.817, 5.43, 12.361], [2.347, 10.496, 7.542], [5.544, 6.229, 15.9], [4.578, 6.407, 8.021], [9.221, 3.948, 10.228], [-0.015, 4.155, 11.204], [5.963, 4.627, 11.424], [8.171, 0.253, 11.663], [7.896, 7.128, 8.189], [5.435, 1.147, 6.953], [3.135, 2.264, 6.445], [9.962, 4.317, 7.233], [4.719, 9.086, 11.834], [4.354, 2.448, 8.848], [2.32, 7.533, 7.931], [6.473, 6.124, 6.263], [8.878, 5.3, 6.51], [1.109, 0.936, 5.426], [4.159, 8.468, 9.626], [0.96, 6.769, 8.407], [9.624, 3.639, 8.68], [4.681, 8.892, 7.156], [5.628, 5.337, 7.414], [1.864, 1.835, 9.4], [3.78, 10.468, 5.347], [10.234, 9.152, 12.03], [8.778, 2.06, 13.464], [0.929, 9.965, 9.814], [5.14, 5.686, 22.386], [6.395, 2.184, 23.968], [8.739, 5.805, 19.417], [5.107, 2.007, 20.245], [7.863, 5.688, 22.573], [5.14, 2.185, 22.386], [5.103, 0.436, 24.343], [2.455, 8.86, 17.01], [5.101, 7.441, 24.342], [8.922, 0.438, 20.772], [2.491, 9.592, 19.042], [3.756, 0.475, 20.739], [-0.152, 3.937, 24.334], [8.979, 7.437, 22.861], [2.915, 2.871, 15.284], [8.685, 7.4, 20.65], [2.011, 5.058, 19.838], [7.231, 0.986, 17.186], [7.188, 4.59, 16.066], [6.397, 9.183, 23.968], [6.203, 10.362, 20.252], [2.615, 2.187, 22.582], [5.143, 9.182, 22.384], [8.977, 3.937, 22.86], [-0.151, 0.436, 24.335], [3.767, 7.545, 20.734], [7.865, 9.186, 22.574], [0.764, 9.85, 16.873], [9.892, 6.093, 13.075], [3.727, 7.439, 22.872], [-0.316, 4.711, 18.4], [7.544, 7.435, 24.391], [2.289, 3.937, 24.394], [4.486, 5.884, 18.32], [5.101, 3.939, 24.343], [1.629, 4.398, 16.968], [7.542, 3.937, 24.386], [1.14, 9.186, 23.968], [9.03, 4.18, 20.642], [-0.153, 7.436, 24.335], [4.198, 3.756, 20.693], [0.478, 1.835, 19.455], [3.813, 5.626, 20.143], [7.591, 2.671, 15.852], [8.809, 2.31, 19.999], [-0.109, 5.681, 22.378], [-0.395, 9.293, 19.225], [1.141, 5.684, 23.966], [6.396, 5.687, 23.968], [3.059, 2.455, 18.388], [6.894, 2.642, 20.052], [0.886, 1.004, 14.454], [8.978, 0.438, 22.862], [2.612, 9.189, 22.582], [2.288, 0.437, 24.397], [2.613, 5.688, 22.58], [-0.112, 2.185, 22.38], [7.544, 0.435, 24.389], [3.729, 0.438, 22.873], [9.998, 7.696, 15.553], [9.541, 8.995, 17.181], [7.917, 9.263, 20.136], [4.529, 9.234, 19.959], [3.729, 3.939, 22.871], [4.501, 8.584, 17.855], [4.103, 1.924, 16.848], [7.191, 5.533, 18.068], [-0.11, 9.182, 22.38], [7.861, 2.186, 22.574], [1.142, 2.186, 23.966], [2.287, 7.437, 24.395], [1.416, 3.572, 18.791], [9.582, 2.005, 15.328], [9.504, 7.051, 17.961], [0.513, 3.612, 13.69], [5.494, 6.785, 12.898], [5.484, 1.389, 18.182], [0.975, 10.39, 20.201], [6.866, 4.922, 14.039], [2.062, 2.289, 13.564], [4.144, 0.481, 13.525], [8.625, 2.078, 18.056], [6.354, 7.859, 19.492], [8.773, 0.2, 15.841], [6.164, 6.98, 10.359], [6.805, 7.543, 14.429], [1.261, 5.813, 15.027], [5.069, 3.703, 16.417], [7.897, 9.872, 18.182], [1.572, 7.118, 17.406], [0.883, 7.551, 14.074], [9.088, 5.064, 15.952], [5.891, 7.187, 17.776], [2.56, 8.198, 15.089], [7.204, 8.009, 16.625], [3.647, 5.014, 15.638], [0.227, 5.862, 16.814]]}, "run_times": ["melt and quench of 2 cells with the learned potential PET-MAD, 64 runs (169 atoms): 2,143 to 4,948 s each on 4 vCPUs (AMD EPYC, Intel Xeon).", "r²SCAN relaxation, 128 runs (169 atoms): 543 to 2,041 s each on 16 vCPUs (AMD EPYC, Intel Xeon).", "HSE06 single point, 4 runs (169 atoms): 779 to 1,603 s each on 16 vCPUs (AMD EPYC)."]}